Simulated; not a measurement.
{"formula": "La2MnPd4Ge3", "space_group": "P-4m2", "property": "plasma frequency and Fermi velocity", "method": {"name": "r²SCAN", "program": "The DFT code and BoltzTraP2 26.3.1", "known_error": "In our tests on 28 metals, its plasma frequencies missed the measured ones by 13% in the median and were mostly too high, most of all in the magnets Fe and FeSn, at 1.7 and 2.6 times the measured."}, "notes": ["BoltzTraP2 interpolated the bands from 330 irreducible k-points. The sums over the Fermi surface are at 300 K, without spin–orbit coupling. The plasma frequency is Drude's, unscreened. All electrons are taken to have one mean free path λ, which isn't calculated. Correlations that make electrons heavier are left out.", "These are the figures of the magnetic order that is given, and can change much with that order.", "The remaining notes are on the crystal's structure and ground state.", "r²SCAN can give a metal moments that are too large, or that the real one lacks, and can choose the wrong order."], "structure": {"cell": {"a": 4.368, "c": 10.249}, "sites": [["La", "2g", 0, 0.5, 0.2534], ["Mn", "1a", 0, 0, 0], ["Pd", "1c", 0.5, 0.5, 0.5], ["Pd", "1d", 0, 0, 0.5], ["Pd", "2g", 0, 0.5, 0.8697], ["Ge", "1b", 0.5, 0.5, 0], ["Ge", "2g", 0, 0.5, 0.6271]], "relaxed_in": "r²SCAN", "starting_structure": "a calculated one from the Alexandria database"}, "values": {"plasma_frequency_eV": 2.83, "rms_fermi_velocity_1e5_m_per_s": 3.85, "resistivity_times_mean_free_path_1e-16_ohm_m2": 25.4, "lowest_plasma_frequency_eV": 1.67, "highest_plasma_frequency_eV": 3.25, "resistivity_times_mean_free_path_along_best_axis_1e-16_ohm_m2": 19.6, "resistivity_times_mean_free_path_along_worst_axis_1e-16_ohm_m2": 61.6}, "ground_state": {"method": "r²SCAN", "program": "dft", "energy_above_hull_meV_per_atom": 40, "magnetic_order": "antiferromagnetic"}, "notes_on_the_results": {"notes": ["The plasma frequency is 3.25 eV in the ab plane and 1.67 along c, with a root mean square of 2.83. On their own k-mesh, these sums have 0.40 states per eV and atom at the Fermi level.", "The resistivity times λ is 19.6 × 10⁻¹⁶ Ω m² in the ab plane and 61.6 along c, with a harmonic mean of 25.4."]}, "run_times": {"this_property": ["r²SCAN single point with band energies, 7 runs (20 atoms, 243 k-points, spin-polarised): from 59 s (bands at 30 k-points) to 6.4 min (bands at 320 k-points) on 16 vCPUs, summing to 24 min.", "BoltzTraP2, band interpolation and Boltzmann transport, 4 runs (20 atoms): from 3 s (16 bands, 30 irreducible k-points) to 5 s (16 bands, 330 irreducible k-points) on 4 vCPUs (Intel Xeon), summing to 15 s.", "Together these used 6.5 vCPU-hours."]}}